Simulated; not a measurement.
{"material": "amorphous Y₂O₃", "defect": "As in place of Y", "method": "These results are calculated by density functional theory, in the hybrid HSE06 unless a key names another functional. The film is modelled by 6 periodic cells, with no surface, which were chosen from 12 for a low energy and a wide gap. First the learned potential PET-MAD-S 1.6 quenched them from the melt at about 600 K/ps, with springs to keep hot anions from pairing. r²SCAN then aged each by keeping whichever of over 100 local disturbances lowered it, and r²SCAN+rVV10 relaxed it to zero stress. Plain r²SCAN then relaxed its atoms once more. Each site is a random Y atom of a cell. The film only relaxes about the defect, and isn't melted or annealed with it, so an impurity that was there during growth may be bonded otherwise. Our plane-wave PAW DFT code relaxed each charge at fixed volume and spin, first in r²SCAN (500 eV) from distorted starts and from the neighbouring charges' structures, and then in HSE06 (450 eV) from the best of those, at the k-point (¼, ¼, ¼), with Γ too for the band edges. Spin–orbit coupling and zero-point motion are left out. Charged cells have Kumagai and Oba's correction, and vertical levels that of Gake et al., both in our own code, with the film's dielectric constants from perturbation theory in r²SCAN, at Γ in one to three of its cells.", "known_error": "In our tests, mostly on vacancies, H and main-group guests in oxides and nitrides, a site's thermodynamic level in HSE06 moved by 0.05 eV in VASP at the same structures (root mean square), by 0.2 in a cell four times as large, and by 0.2 with 60% more starts, which moved a mean of six sites by 0.1. Most hardly moved, and a few by 1 eV or more. Those starts moved HSE06's vertical levels by 0.4 eV, and formation energies in both HSE06 and r²SCAN by 0.2, apart from two sites in Si₃N₄. Where we compared them, HSE06's gaps of such cells lay from about 1.5 eV under measured ones (SiO₂ and AlN) to about 1 over (Nb₂O₅), so whether a level near an edge is in a real film's gap isn't settled.", "check_against_measurements": "In HSE06, eleven vertical levels in amorphous oxides were 0.9 eV from measured absorption, photoemission and detrapping energies (root mean square), which misses our bar of 0.6, though an absorption also has the attraction that these leave out. The error in a change was 1.2 eV, against 2.1 for predicting none. HSE06's thermodynamic levels in two silicate glasses failed against redox potentials in melts: under 80% of pairs were in order, and changes were worse than predicting none. A melt compensates each charge and these cells don't, and the errors follow the defect's charge, by about 1 eV for each unit.", "definitions": "A level is the Fermi level at which two relaxed charges are equal in energy, whatever barrier lies between them. A vertical level keeps the atoms of its first charge, and has no attraction between electron and hole. Each method's edges are its own highest filled and lowest empty levels of the same cell with nothing added. They can be tail states, and they and the film's own traps can lie on the miscoordinated atoms that a fast quench leaves. U is the level at which a charge gains an electron less that at which it loses one. It is given only at sites where every carrier is on or beside the defect, and the spin on the As changes in both steps with no bond between anions made or broken, so its mean needn't be the difference of the mean levels. A carrier counts as spread if under about half of it lies in a sphere of 15 atoms' volume. So small a cell can't hold a shallow, hydrogen-like state. A state with no unpaired electron is spin-restricted. Each method has its own state of each charge, which is the lowest that it found, except that one with a spread carrier has to be 0.7 eV lower to count, and one with a carrier trapped elsewhere 0.5 eV. Charges that weren't tried can be lower, as the film itself can trap further carriers. A bond is any contact within 0.45 Å of the covalent radii's sum that no third atom bridges at over 80°. Formation energies have the Fermi level at the method's own valence edge, and exchange atoms with black As and hcp Y. They leave out what the glass itself gained, where undoing the defect shows a gain. If the As held all the change, its formal valence would be the charge plus 3. An atom's spin or share is that in its Voronoi cell.", "charges_tried": ["+2", "+1", "0", "−1"], "site": "6 of 6", "place_angstrom": [6.04, 11.23, 9.72], "bonds_of_the_Y_that_was_there_in_r2scan": "O at 2.21, O at 2.25, O at 2.31, O at 2.32, O at 2.33, O at 2.34 Å", "the_host_cells_atoms_by_number_of_bonds_in_r2scan": {"O": {"3": 6, "4": 49, "5": 8}, "Y": {"5": 8, "6": 24, "7": 10}}, "structure_before_relaxing_made_from_the_r2scan_host": {"lattice_angstrom": [[11.605, -0.215, 0.183], [-0.215, 11.305, 0.391], [0.176, 0.379, 11.772]], "positions_angstrom": {"O1": [-0.41, 0.93, 12.12], "O2": [6.47, 3.55, 2.12], "O3": [4.42, 1.13, 8.62], "O4": [11.68, 0.71, 3.46], "O5": [8.88, 2.9, -0.3], "O6": [1.23, 11.81, 10.19], "O7": [3.0, 3.74, 3.3], "O8": [2.15, 9.4, 5.01], "O9": [9.16, 2.16, 5.66], "O10": [8.47, 10.74, 4.76], "O11": [7.64, 7.24, 1.96], "O12": [4.98, 7.55, 0.39], "O13": [8.04, 4.28, 8.83], "O14": [4.86, 3.92, 7.53], "O15": [8.66, 6.51, 5.47], "O16": [3.49, 5.86, 12.77], "O17": [0.85, 2.41, 6.83], "O18": [4.83, 4.09, 11.11], "O19": [11.3, 9.47, 8.98], "O20": [5.01, 6.1, 3.46], "O21": [5.11, 1.3, 1.24], "O22": [7.23, 9.46, 10.69], "O23": [4.6, -0.33, 10.94], "O24": [2.34, 4.78, 6.67], "O25": [6.36, 1.34, 4.34], "O26": [8.98, 1.95, 2.37], "O27": [11.36, -3.45, 5.2], "O28": [9.47, 0.13, 8.79], "O29": [1.27, 5.85, 9.19], "O30": [10.18, 9.02, 3.08], "O31": [7.47, 10.83, 1.96], "O32": [4.38, 6.94, 6.11], "O33": [2.37, 1.24, 0.44], "O34": [9.74, 6.92, 9.36], "O35": [5.02, 9.41, 8.68], "O36": [10.98, -0.19, 6.25], "O37": [11.0, 2.53, 9.35], "O38": [3.23, 0.76, 3.18], "O39": [2.44, 7.26, 3.02], "O40": [6.64, 6.77, 8.23], "O41": [6.85, 1.7, 10.5], "O42": [1.17, 6.44, 0.11], "O43": [11.4, 6.46, 3.01], "O44": [8.24, 9.14, 7.31], "O45": [4.02, 2.17, 5.59], "O46": [4.13, 6.34, 9.62], "O47": [10.5, 8.8, 11.59], "O48": [11.62, 3.65, 3.72], "O49": [10.12, 5.8, 12.34], "O50": [1.66, 9.56, 1.69], "O51": [8.98, 4.79, 3.36], "O52": [2.45, 3.23, 9.67], "O53": [2.2, -0.04, 7.03], "O54": [4.93, 9.97, 5.59], "O55": [4.92, 9.47, 2.63], "O56": [7.24, 1.13, 7.72], "O57": [1.97, 8.42, 8.15], "O58": [10.48, 4.89, 6.88], "O59": [6.31, 4.12, 5.04], "O60": [6.84, 8.33, 4.67], "O61": [0.95, 3.95, 12.55], "O62": [1.82, 8.77, -0.97], "O63": [6.85, 6.02, 11.0], "Y64": [6.01, 2.39, 6.48], "Y65": [12.11, 10.28, 11.99], "Y66": [0.63, 9.45, 6.77], "Y67": [9.24, 9.2, 9.6], "Y68": [9.89, -0.1, 2.38], "Y69": [11.25, 1.9, 5.21], "Y70": [2.97, 6.59, 7.81], "Y71": [7.95, 2.93, 3.99], "Y72": [4.27, 2.02, 10.8], "Y73": [4.12, 8.07, 4.18], "Y74": [10.21, 3.65, 1.7], "Y75": [6.54, 8.94, 1.12], "Y76": [1.57, 5.32, 2.31], "Y77": [12.02, 4.1, 8.07], "Y78": [7.13, 6.16, 3.88], "Y79": [2.92, 10.37, 9.27], "Y80": [4.12, 4.8, 5.22], "Y81": [8.73, 6.05, 7.61], "Y82": [3.48, 10.9, 1.71], "Y83": [4.79, 2.4, 3.14], "Y84": [0.05, 0.7, 8.11], "Y85": [0.46, 7.74, 9.99], "Y86": [3.21, 11.25, 5.59], "Y87": [0.73, 8.62, 3.51], "Y88": [3.0, 2.51, 7.56], "Y89": [2.8, 7.74, 0.74], "Y90": [7.24, 1.73, 0.84], "Y91": [6.44, 10.56, 4.01], "Y92": [8.85, 5.36, 10.76], "Y93": [1.61, 2.08, 2.36], "Y94": [0.57, 1.98, -0.86], "Y95": [9.12, 8.68, 5.16], "Y96": [5.59, 5.66, 12.82], "Y97": [9.82, 7.26, 1.63], "Y98": [5.84, 4.81, 9.26], "Y99": [2.65, 5.15, 10.88], "Y100": [10.55, 5.49, 4.78], "Y101": [6.04, 8.44, 6.84], "Y102": [8.75, 2.23, 9.43], "Y103": [8.59, 11.41, 6.92], "Y104": [5.78, 7.83, 10.08], "As105": [6.04, 11.23, 9.72]}}, "gap_in_hse06_ev": 5.1, "gap_in_r2scan_ev": 4.08, "levels": [{"charges": "+2/+1", "above_valence_edge_in_hse06_ev": 2.46, "below_conduction_edge_in_hse06_ev": 2.64, "above_valence_edge_in_r2scan_ev": 1.5}, {"charges": "+1/0", "above_valence_edge_in_hse06_ev": 1.17, "below_conduction_edge_in_hse06_ev": 3.93, "above_valence_edge_in_r2scan_ev": 0.43}, {"charges": "0/−1", "above_valence_edge_in_hse06_ev": 4.13, "below_conduction_edge_in_hse06_ev": 0.97, "above_valence_edge_in_r2scan_ev": 3.3}, {"charges": "+2/0", "above_valence_edge_in_hse06_ev": 1.81, "below_conduction_edge_in_hse06_ev": 3.29, "above_valence_edge_in_r2scan_ev": 0.97}], "vertical_levels": [{"from_charge": "+2", "to_charge": "+1", "above_valence_edge_in_hse06_ev": 4.68, "below_conduction_edge_in_hse06_ev": 0.42}, {"from_charge": "+1", "to_charge": "+2", "above_valence_edge_in_hse06_ev": -0.08, "below_conduction_edge_in_hse06_ev": 5.18, "notes_on_hse06": ["Here it lies within the valence band."]}, {"from_charge": "+1", "to_charge": "0", "above_valence_edge_in_hse06_ev": 2.85, "below_conduction_edge_in_hse06_ev": 2.26}, {"from_charge": "0", "to_charge": "+1", "above_valence_edge_in_hse06_ev": -0.15, "below_conduction_edge_in_hse06_ev": 5.25, "notes_on_hse06": ["Here it lies within the valence band."]}, {"from_charge": "−1", "to_charge": "0", "above_valence_edge_in_hse06_ev": 1.36, "below_conduction_edge_in_hse06_ev": 3.74}], "u_by_charge_in_hse06_ev": {"+1": -1.29, "0": 2.96}, "states_in_hse06": [{"charge": "+2", "unpaired_electrons": 0, "lowest_of_the_charges_tried_at_fermi_levels": "below 1.81 eV", "formation_energy_in_r2scan_ev": 4.5, "correction_included_in_hse06_ev": 0.23, "bonds_of_the_added_As": "O at 1.76, O at 1.76, O at 1.78, O at 1.83, O at 1.86 Å", "unpaired_electrons_tried_in_either_method": [0], "starts": {"HSE06": 1, "r²SCAN": 10}, "largest_force_ev_per_angstrom": 0.033, "relaxed_positions_of_atoms_that_moved_over_0.15_angstrom": {"O3": [4.52, 1.24, 8.51], "O5": [8.54, 2.76, -0.5], "O9": [8.96, 2.08, 5.79], "O11": [7.75, 7.22, 2.07], "O21": [5.05, 1.32, 1.11], "O22": [7.49, 9.16, 10.91], "O23": [4.67, -0.19, 10.53], "O35": [5.35, 9.93, 8.87], "O41": [6.74, 1.28, 10.26], "O49": [9.99, 5.68, 12.4], "O51": [8.97, 4.7, 3.5], "O56": [6.94, 0.8, 7.8], "O57": [2.1, 8.52, 8.1], "Y72": [4.13, 2.11, 10.83], "Y74": [10.25, 3.68, 1.91], "Y88": [2.94, 2.64, 7.46], "Y98": [5.81, 4.94, 9.18], "Y104": [5.89, 7.94, 10.15], "As105": [5.61, 11.56, 9.54]}}, {"charge": "+1", "unpaired_electrons": 1, "carriers": "on or beside the defect", "formation_energy_in_r2scan_ev": 6.01, "correction_included_in_hse06_ev": 0.04, "bonds_of_the_added_As": "O at 1.77, O at 1.78, O at 1.89, O at 1.93 Å", "atoms_with_most_spin": [{"atom": "As105", "spin": 0.37}, {"atom": "O23", "spin": 0.22, "from_the_added_atom_angstrom": 1.9, "bonds": "As at 1.89, Y at 2.43, Y at 2.58, Y at 2.70 Å"}, {"atom": "O56", "spin": 0.21, "from_the_added_atom_angstrom": 1.9, "bonds": "As at 1.93, Y at 2.24, Y at 2.33, Y at 2.62 Å"}], "unpaired_electrons_tried_in_either_method": [1], "starts": {"HSE06": 1, "r²SCAN": 13}, "largest_force_ev_per_angstrom": 0.039, "relaxed_positions_of_atoms_that_moved_over_0.15_angstrom": {"O3": [4.58, 1.21, 8.58], "O5": [8.69, 2.81, -0.41], "O9": [9.01, 2.11, 5.76], "O22": [7.43, 9.2, 10.83], "O23": [4.78, -0.21, 10.64], "O35": [4.86, 9.21, 8.57], "O41": [6.67, 1.66, 10.33], "O56": [7.08, 0.99, 7.85], "Y72": [4.16, 2.12, 10.88], "As105": [5.77, 11.7, 9.7]}}, {"charge": "0", "unpaired_electrons": 0, "carriers": "on or beside the defect", "lowest_of_the_charges_tried_at_fermi_levels": "above 1.81 eV and below 4.13 eV", "formation_energy_in_r2scan_ev": 6.44, "bonds_of_the_added_As": "O at 1.79, O at 1.81, O at 1.83 Å", "unpaired_electrons_tried_in_either_method": [0, 2], "starts": {"HSE06": 1, "r²SCAN": 23}, "largest_force_ev_per_angstrom": 0.007, "relaxed_positions_of_atoms_that_moved_over_0.15_angstrom": {"O3": [4.65, 1.17, 8.61], "O5": [8.74, 2.85, -0.38], "O22": [7.45, 9.12, 10.85], "O23": [4.31, -0.29, 10.95], "O35": [4.72, 8.99, 8.55], "O41": [6.72, 1.64, 10.33], "O57": [1.83, 8.33, 8.13], "As105": [6.0, 11.71, 9.52]}}, {"charge": "−1", "unpaired_electrons": 1, "carriers": "on or beside the defect", "lowest_of_the_charges_tried_at_fermi_levels": "above 4.13 eV", "formation_energy_in_r2scan_ev": 9.74, "correction_included_in_hse06_ev": 0.13, "bonds_of_the_added_As": "O at 1.77, O at 1.80, Y at 3.20 Å", "atoms_with_most_spin": [{"atom": "As105", "spin": 0.63}], "other_minima": [{"uncorrected_energy_over_this_in_hse06_ev": 0.26, "unpaired_electrons": 1}], "unpaired_electrons_tried_in_either_method": [1], "starts": {"HSE06": 2, "r²SCAN": 16}, "largest_force_ev_per_angstrom": 0.025, "relaxed_positions_of_atoms_that_moved_over_0.15_angstrom": {"O3": [4.28, 1.27, 8.33], "O6": [1.31, 11.96, 10.2], "O9": [9.31, 2.13, 5.64], "O11": [7.77, 7.14, 2.08], "O18": [4.59, 3.83, 10.9], "O21": [5.54, 0.85, 1.99], "O22": [7.65, 8.75, 10.95], "O23": [4.59, -0.06, 10.92], "O25": [6.38, 1.27, 4.69], "O31": [7.63, 10.7, 1.95], "O35": [4.89, 9.1, 8.62], "O41": [6.83, 1.54, 10.64], "O45": [3.88, 2.18, 5.51], "O47": [10.75, 8.84, 11.59], "O51": [8.95, 4.68, 3.54], "O52": [2.13, 3.32, 9.54], "O56": [7.48, 1.51, 7.71], "O59": [6.2, 4.0, 5.02], "O62": [2.01, 8.86, -1.02], "O63": [6.7, 5.82, 11.08], "Y64": [5.82, 2.23, 6.7], "Y65": [12.3, 10.37, 11.99], "Y71": [7.94, 2.84, 4.19], "Y72": [3.72, 1.97, 10.39], "Y74": [10.15, 3.68, 1.85], "Y75": [6.7, 8.79, 1.2], "Y79": [3.07, 10.29, 9.06], "Y82": [3.57, 10.99, 1.81], "Y83": [4.83, 2.38, 3.37], "Y88": [2.85, 2.67, 7.36], "Y90": [7.29, 1.71, 0.98], "Y94": [0.32, 2.05, -0.83], "Y96": [5.54, 5.66, 12.97], "As105": [6.05, 11.21, 10.64]}}]}